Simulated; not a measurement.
{"formula": "Hf2SnC", "space_group": "P6_3/mmc", "property": "relaxed structure and ground state", "method": {"name": "r²SCAN", "program": "VASP 6.6.1", "in_general": "The crystal is relaxed with density functional theory in VASP, a plane-wave PAW code, using r²SCAN, a meta-GGA functional, with spin. DFT starts from a learned potential's guess (PET-MAD or PET-OMat) where that lies near the starting structure, and from the starting structure too where the guess goes far. A few collinear magnetic orders are tried wherever a moment survives, and the relaxation keeps the starting symmetry unless such an order lowers it. All this is at 0 K, for perfectly ordered crystals, without zero-point energy, spin–orbit coupling, a Hubbard U or long-range dispersion forces. VASP gives the energies, forces and stresses, and our own optimiser moves the atoms and the cell, with the stress corrected for the finite cutoff.", "caveats": ["Grey tin, the reference for Sn, really lies about 0.02 eV per atom below white tin, the metal (Mehl et al., arXiv:2010.07168), and r²SCAN makes that 0.13. So a metal's formation energy can be about 0.1 eV too high for each Sn atom, as our fit to measured intermetallics also finds, with a wide scatter. That changes its energy above competing phases only as far as elemental Sn is one of those competing phases.", "In tests, the formation energies of hafnium's oxides and nitrides differed by up to 0.07 eV per atom between programs that used the same functional."]}, "notes": ["Grey tin, the reference for Sn, really lies about 0.02 eV per atom below white tin, the metal (Mehl et al., arXiv:2010.07168), and r²SCAN makes that 0.13. So a metal's formation energy can be about 0.1 eV too high for each Sn atom, as our fit to measured intermetallics also finds, with a wide scatter. That changes its energy above competing phases only as far as elemental Sn is one of those competing phases."], "structure": {"cell": {"a": 3.337, "c": 14.36}, "sites": [["Hf", "4f", "1/3", "2/3", 0.5849], ["Sn", "2c", "1/3", "2/3", 0.25], ["C", "2a", 0, 0, 0]], "relaxed_in": "r²SCAN", "starting_structure": "a calculated one from the Materials Project", "before_relaxation": {"space_group": "P6_3/mmc", "cell": {"a": 3.327, "c": 14.416}, "sites": [["Hf", "4f", "1/3", "2/3", 0.5844], ["Sn", "2c", "1/3", "2/3", 0.25], ["C", "2a", 0, 0, 0]]}}, "values": {"volume_Å3_per_atom": 17.31, "density_g_per_cm3": 11.7, "formation_energy_eV_per_atom": -0.843, "cohesive_energy_eV_per_atom": 6.77, "band_gap_eV": 0.0, "magnetic_order": "none"}, "notes_on_the_results": {"notes": ["Relaxed Hf₂SnC: space group P6_3/mmc, 8 atoms in the primitive cell, 17.31 Å³ per atom, 11.70 g/cm³", "Neighbours: Hf has 3 C at 2.28 Å, 3 Sn at 3.05 Å and 9 Hf (3 at 3.11 and 6 at 3.34 Å). Sn has 6 Hf at 3.05 Å and 6 Sn at 3.34 Å [anticuboctahedron]. C has 6 Hf at 2.28 Å [CHf₆ octahedron, angles 86 to 94°].", "Formation energy: −0.843 eV per atom, from hcp Hf (space group P6_3/mmc), grey Sn (space group Fd-3m) and graphite (space group P6_3/mmc).", "Magnetism: no moments. No lower state came from starting with parallel spins.", "Band gap (r²SCAN): none, so it is a metal. The density of states at the Fermi level, averaged over about 0.1 eV, is 0.34 per eV per atom."]}, "run_times": {"this_calculation": ["VASP, r²SCAN single point, 4 runs (8 atoms): from 61 s (300 k-points, light settings) to 2.4 min (300 k-points, spin-polarised, light settings) on 4 vCPUs, summing to 7.5 min.", "The learned potential PET-OMat, finite-difference Hessian to precondition DFT's relaxation, 2 runs (8 atoms): 11 to 14 s each on 4 vCPUs (AMD EPYC).", "VASP, r²SCAN relaxation (8 atoms, 162 k-points, 2 steps): 2.6 min on 4 vCPUs (AMD EPYC).", "VASP, r²SCAN relaxation (8 atoms, 432 k-points, 3 steps): 3.1 min on 16 vCPUs (AMD EPYC).", "VASP, r²SCAN single point with band energies (8 atoms, 432 k-points, bands at 96 k-points): 2.2 min on 16 vCPUs (AMD EPYC).", "Together these used 2.1 vCPU-hours."]}}